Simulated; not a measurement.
{"formula": "Y3Fe5O12", "space_group": "Ia-3d", "property": "the electronic and static permittivities, Born charges and optical vibrations at Γ", "method": {"name": "the dielectric response, starting from the crystal as relaxed in HSE06+D3", "program": "our DFT code", "run_in": "HSE06", "as_run": ["Our DFT code calculated the response to a field by perturbation theory in HSE06, for the relaxed crystal, in its magnetic order."], "by_quantity": ["birefringence: HSE06, of the electrons alone, at long wavelengths; in size", "refractive index: HSE06, of the electrons alone, at long wavelengths"], "in_general": "Perturbation theory gives the electronic permittivity and, except in most magnets, the Born charges. Where it can't take the ground state's functional, another stands in. Harmonic vibrations give the ions' part. Against measurements, r²SCAN's electronic permittivity was typically 5% off (HSE06's 2%), at worst 31% high or 66% low, and the top frequency 3%. Across 120 crystals, r²SCAN's static permittivity was typically 4% off below 20, and 21% above. Our DFT code gives the electrons' response and force constants. A repeat uses VASP. Our own scripts take slopes where runs give only forces or Berry phases, impose symmetry and sum rules, find the modes, and apply Gonze and Lee's formulas."}, "values": {"electronic_permittivity": 4.62, "static_permittivity": null, "refractive_index": 2.149, "birefringence": 0, "lowest_optical_vibration_at_Γ_in_cm⁻¹": null, "highest_vibration_at_Γ_without_the_longitudinal_shift_in_cm⁻¹": null, "highest_vibration_at_Γ_with_the_longitudinal_shift_in_cm⁻¹": null}, "structure": {"cell": {"a": 12.287}, "sites": [["Y", "24c", 0.125, 0, 0.25], ["Fe", "16a", 0, 0, 0], ["Fe", "24d", 0.375, 0, 0.25], ["O", "96h", 0.0271, 0.0571, 0.6506]], "relaxed_in": "HSE06+D3", "starting_structure": "a measured one from the Crystallography Open Database"}, "notes_on_the_results": {"notes": ["Our DFT code calculated the response to a field by perturbation theory in HSE06, for the relaxed crystal, in its magnetic order.", "Electronic permittivity ε∞, with the ions held: 4.62. Well below the gap and above the vibrations, the mean gives a refractive index of 2.149.", "Born charges in e, as means over directions: Y +3.87, Fe1 +4.04, Fe2 +2.92 (principal values +2.61, +2.61 and +3.53), O −2.37 (principal values −3.14, −2.05 and −1.92).", "The run for the vibrations at Γ was stopped at our time limit, so neither they nor the static permittivity are given."]}, "run_times": {"this_calculation": ["Our DFT code, HSE06+D3 DFPT Γ-point phonons with their ground state, unfinished (80 atoms, 2×2×2 k-mesh, spin-polarised): 10 h on 32 vCPUs (AMD EPYC).", "Our DFT code, HSE06 single point (80 atoms, 2×2×2 k-mesh, spin-polarised): 30 min on 16 vCPUs (AMD EPYC).", "Our DFT code, HSE06 DFPT permittivity and Born charges with their ground state (80 atoms, 2×2×2 k-mesh, spin-polarised): 64 min on 32 vCPUs (AMD EPYC).", "Together these used 362 vCPU-hours."]}}